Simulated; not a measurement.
{"formula": "La5IrS4", "space_group": "I4/mmm", "property": "Mössbauer parameters", "of": {"nucleus": "193Ir"}, "method": {"name": "r²SCAN+rVV10", "program": "dft", "known_error": "These runs use's own PAW data, which differ from the ground state's."}, "notes": ["Spin–orbit coupling is left out, which can move the gradients at and beside Ir. In our tests it moved some heavy elements' by next to nothing, and Bi's in Bi₂Se₃ by over half."], "values": {"sites": {"Ir": {"isomer_shift_mm_per_s": 3.6, "quadrupole_splitting_mm_per_s": 3.92, "Vzz_1e21_V_per_m2": 25.4, "asymmetry": 0, "Vzz_axis": "along c (towards a neighbouring La)"}}}, "structure": {"cell": {"a": 4.173, "c": 29.325}, "sites": [["La", "2a", 0, 0, 0], ["La", "4e", 0, 0, 0.202], ["La", "4e", 0, 0, 0.4032], ["Ir", "2b", 0, 0, 0.5], ["S", "4e", 0, 0, 0.1018], ["S", "4e", 0, 0, 0.3023]], "relaxed_in": "r²SCAN+rVV10", "starting_structure": "a calculated one from the Alexandria database"}, "ground_state": {"method": "r²SCAN+rVV10", "program": "dft", "energy_above_hull_meV_per_atom": 20, "magnetic_order": "none"}, "notes_on_the_results": {"notes": ["The parameters are for atoms at rest. Velocities are for the γ ray of 73 keV. The splitting has the sign of eQVzz, for the ground level's tabulated quadrupole moment Q of +751 mb (Stone, IAEA, INDC(NDS)-0833, 2021).", "By Löwdin's projections in the DFT code, Ir's d orbitals hold 8.15 electrons, and dxy + dx²−y² − (dxz + dyz)/2 − dz² is +0.11, with z along the axis of Vzz. These counts move charge from anions to cations, so they compare only between sites with like neighbours, and to about 0.03 electron. A positive imbalance makes Vzz more positive, but uneven p orbitals, which aren't counted, often outweigh it.", "The isomer shift is against Ir metal, from the density at the nucleus by a straight line that is fitted to the measured shifts of 7 sites. So few sites make the known error itself unsure, and five of them are complex ions, which we calculated in salts of our own choice."]}, "run_times": {"this_property": ["r²SCAN+rVV10 single point with electric field gradients (10 atoms, 1,600 k-points): 89 s on 4 vCPUs (Intel Xeon).", "r²SCAN+rVV10 single point with electric field gradients on a coarser k-mesh as a check (10 atoms, 675 k-points): 30 s on 4 vCPUs (Intel Xeon).", "r²SCAN+rVV10 single point (10 atoms, 400 k-points): 28 s on 4 vCPUs (AMD EPYC).", "Together these used 9.8 vCPU-minutes."]}}